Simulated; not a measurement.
{"formula": "AlN", "space_group": "P6_3mc", "property": "point defect", "of": {"defect": "interstitial Au"}, "method": {"name": "HSE06 supercell at one k-point, with the atoms relaxed from where r²SCAN left them after a search in PBEsol, and corrected for its size, with r²SCAN's changes of energy in a larger supercell of 156 atoms", "program": "VASP 6.6.1, with our DFT code for the band gap and the permittivities, and pydefect 0.10.1 for the correction", "known_error": "Twelve levels of V to Ni in five semiconductors, none an oxide or halide, lay 0.2 eV too near the valence band on average and up to 0.75; those tests had no larger supercell, no relaxation in the hybrid and no 4d or 5d guest. This method failed a later check on impurities of many sorts, though it would have passed without the cases in Ge. It missed 11 of 52 measured levels, and we allowed at most a fifth. With each missed one put at a band edge, it was off by 17% of the gap on average, and a guess of mid-gap by 24%. That leaves out 54 more, which it hadn't settled or hadn't been run for. Of the 33 in hosts other than Ge it missed 2, and was off by 9%, against that guess's 24%."}, "notes": ["Charges from +4 to −3 were calculated, in a supercell of 64 atoms whose images lie 9.6 Å apart. There, at one mean-value k-point, away from Γ, VASP relaxed 19 defect structures with PBEsol, and then, with r²SCAN, the best at each charge that the defect held. A relaxation stops, often at its first step in the second functional, once it is predicted to gain under 4 meV more in the first or 8 meV in the second, and that gain is counted. One that runs out of steps may have up to 50 meV left. The size correction (after Kumagai and Oba) uses a static permittivity of 7.7 to 9.1 by axis.", "VASP then relaxed the perfect cell and eight of the defect's structures in HSE06, on the same lattice. The perfect cell's atoms hardly moved. The valence-band top is the perfect cell's highest level, moved by r²SCAN's step from its k-point to the true top, and the gap of 5.6 eV is HSE06's by our DFT code.", "Where Au has a partly filled d or f shell, its levels are less sure, since its starting structures and spins come from semilocal functionals, and a hybrid too can misplace such a shell.", "Spin–orbit coupling is left out, though it is strong in the 5d shell of Au, so any level or spin that involves that shell is less sure.", "The remaining notes are on the crystal's structure and ground state.", "The gap in r²SCAN is typically 20 to 30% too narrow, by our tests."], "caution": "Some of these results are doubtful; see the notes after them.", "values": {"host_band_gap_eV": 5.6, "stable_charges": [3, 1, -1], "further_charges_may_be_stable": true, "transition_levels": [{"charges": "+3/+1", "above_valence_band_eV": 0.32, "below_conduction_band_eV": 5.28}, {"charges": "+1/-1", "above_valence_band_eV": 4.23, "below_conduction_band_eV": 1.37}]}, "structure": {"cell": {"a": 3.107, "c": 4.979}, "sites": [["Al", "2b", "1/3", "2/3", 0], ["N", "2b", "1/3", "2/3", 0.3816]], "relaxed_in": "r²SCAN", "starting_structure": "a measured one from the Crystallography Open Database"}, "ground_state": {"method": "r²SCAN", "program": "our DFT code", "energy_above_hull_meV_per_atom": 0, "magnetic_order": "none"}, "notes_on_the_results": {"notes": ["With r²SCAN, VASP also relaxed the states that are stable or nearly so in a larger supercell, of 156 atoms whose images lie 12.3 Å apart, and corrected them likewise. That changed their energies by −0.10 eV at +4, +0.17 eV at +3, +0.45 eV at +2, −0.04 eV at +1, +0.75 eV at 0, +0.72 eV at −1, +0.91 eV at −2 and +0.48 eV at −3. HSE06 wasn't run in that cell, and its energies at those charges are given the same changes. A still larger cell might move a level by up to as much again, either way.", "As the Fermi level rises through the gap, the defect's charge goes from +3 to +1, then −1. (+3/+1) lies 0.32 eV above the valence-band top and 5.28 eV below the conduction-band bottom. It takes more than one electron at once, but there the charge +2 lies 0.05 eV higher, so near that a negative U isn't shown. (+1/−1) lies 4.23 eV above the valence-band top and 1.37 eV below the conduction-band bottom. It takes more than one electron at once (negative U), and there the charge 0 lies 0.40 eV higher.", "Counting from the valence-band top, the study from r²SCAN's energies, in the same gap, has (+3/+1) at 0.55 eV; (+1/−1) at 4.21 eV.", "At a charge of +3, with two unpaired electrons and 63% of the atoms' spin on one Au and two N, it has 6 N at 2.17 to 2.57 Å and 4 Al at 2.50 to 2.55 Å, and 2 Al atoms have moved 1.0 Å away from it. At a charge of +1, it has 2 N at 1.95 to 2.04 Å and 1 Al at 2.34 Å, and one Al atom has moved 1.4 Å away from it. At a charge of −1, it has 4 N at 2.21 to 2.69 Å and 5 Al at 2.31 to 2.64 Å, and 2 N atoms have moved 0.8 to 0.9 Å off their sites.", "At a charge of −3 it can rearrange, but the best such structure that was found misses being stable by 0.33 eV where it comes nearest: it has 1 N at 2.10 Å and 4 Al at 2.22 to 2.32 Å, and one N atom has moved 2.0 Å away from it.", "The defect's own relaxation in HSE06 gained 0.03 eV at +4, 0.02 eV at +3, 0.02 eV at +2, 0.01 eV at +1, 0.01 eV at 0, 0.01 eV at −1, 0.02 eV at −2 and 0.02 eV at −3.", "The following capture's numbers are only for information, and aren't settled, since one of its two states isn't counted as stable. At a charge of −1 the defect can capture a hole from the valence-band top, which frees 3.83 eV. The atoms then move, by 3.0 amu^½ Å in mass-weighted distance, and give 0.89 eV to phonons, so the emission peaks at 2.93 eV. Of that relaxation, 0.24 eV is the correction for the cell's size, mostly for the ions' polarisation beyond it. The motion and its forces are only those within the cell. By the forces that set off that motion, the phonons' mean energy is 68 meV, and so the Huang–Rhys factor is 13. That makes the band 0.58 eV wide at half its height in the cold, and 0.62 eV at 300 K. The two states' parabolas cross 2.4 eV up, which is the classical barrier to capture without light. Any error in HSE06's gap passes into these energies. This capture is at the level (0/−1), 3.83 eV above the valence-band top and 1.77 eV below the conduction-band bottom. That isn't among the levels above, since the state at a charge of 0 misses being stable by 0.40 eV where it comes nearest. In that state, with one unpaired electron and 58% of the atoms' spin on one Au and one N, it has 4 N at 2.27 to 2.71 Å and 5 Al at 2.34 to 2.75 Å, and 2 Al atoms have moved 0.8 to 0.9 Å away from it.", "Each charge's spin was chosen at a k-point that splits degenerate levels, and in PBEsol unless another came close there, so a higher one may be the true one. Only its likeliest places were calculated, so a lower one may have been missed. At a charge of 0, −1 and −2 the larger supercell changed the energy by far more than is usual, so the two cells may have relaxed to different structures, and the energies and levels there are less sure. Only the nearest neighbours are listed, so longer bonds may be left out.", "HSE06 often makes so wide a gap too narrow, by a few tenths of an eV or, in the widest, by over 2 eV, so levels may lie further from one edge or both than is given, and one just inside the true gap may be missed.", "The functionals r²SCAN, HSE06 and DD-RSH-CAM agree that this defect can turn positive (a donor level) or negative (an acceptor level), but not on its charges: in r²SCAN and HSE06 it is stable at a charge of +3, +1 and −1; in DD-RSH-CAM at +3, +2, +1, −1 and −3. A level counts here however deep it is, and needn't dope the crystal. Further charges may be stable in r²SCAN and HSE06. Of the levels that can be compared, (+3/+1) differs most: r²SCAN and HSE06 put it 10% and 6% of the way up their gaps, and differ by 4% of the gap. These results aren't independent: each hybrid starts from r²SCAN's structures and spins and tries no other charge, and r²SCAN takes HSE06's band edges.", "Across a series of dopants between the atoms in this crystal, r²SCAN, HSE06 and DD-RSH-CAM mostly agree on the trend of the levels that all three give as values. Among 12 dopants, 110 pairs of those levels have the same charges and lie at least 5% of the gap apart in some functional, and all three put 99 of these pairs in the same order. That leaves out any level that one of them doesn't settle, on which they may agree less. On whether a dopant can turn positive, negative, both or neither anywhere in the gap, they agree for 7 of the 10 whose stable charges all three give.", "The remaining notes are on the crystal's structure and ground state.", "Only estimates put some other structures of this formula higher, so one may still be lower. They rest partly on a stored DFT result in our DFT code's r²SCAN, and partly on structures that a learned potential relaxed, and DFT didn't."]}, "run_times": {"this_property": ["Our DFT code, r²SCAN single point (4 atoms, 320 k-points): 4 s on 4 vCPUs (AMD EPYC).", "Our DFT code, HSE06 single point (4 atoms, 144 k-points): 3 s on 16 vCPUs (AMD EPYC).", "Our DFT code, r²SCAN single point with band energies (4 atoms, 600 k-points, bands at 4 k-points): 4 s on 4 vCPUs (AMD EPYC).", "Our DFT code, r²SCAN DFPT Γ-point phonons, permittivity and Born charges with their ground state (4 atoms, 320 k-points, further k-points of its own for the field's response): 8 s on 4 vCPUs (Intel Xeon).", "pydefect, finite-size charge corrections, 39 runs: 1 to 2 s each on 4 vCPUs, summing to 76 s.", "Its runs, timed or not, include those on the perfect crystal, and the semilocal search for the defect's structures."]}}